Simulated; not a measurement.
{"formula": "K2Pt(SeO3)2", "space_group": "C2/m", "property": "orbital make-up of the electronic states", "method": {"name": "r²SCAN+rVV10, with Löwdin's projections of the states", "program": "our DFT code", "known_error": "In our tests on 61 crystals, our DFT code and VASP agreed within 0.05 eV on a centre and 1 point on a share nine times in ten, but another choice of orbitals often changes a share by 10 to 60% of itself, and typically moves a centre by 0.1 eV, or by 0.3 for an early metal's d and 0.7 for a metal's p."}, "notes": ["Our DFT code projects the states on free atoms' orbitals, made orthogonal by Löwdin's method, and our own script averages over energy, so counts and shares are approximate.", "A shell's centre is the mean energy of the middle 80% of its filled states, over all its element's atoms, and its marks are the means around their 10% and 90% points. Its count includes its share of the bonds, so a formally empty shell has one too.", "What a shell has below the lowest energy that is counted, as in the 2s bands of N, O and F, is left out, so its count can be short.", "Energies are from the valence-band top, and states are counted down to −12 eV, or −17 for K 3p. A shell may have gaps between its marks, so its centre is a mean and needn't be a level. Weight in a distant band can pull a mark far out, and the centre too.", "The shares of the highest filled and the lowest empty state are means over any states that are degenerate with them. Those within 0.3 eV can differ, since a flatter band nearby can outweigh that state.", "The rest of the states lies in shells that aren't named, such as most elements' outer s, or in no orbital, as between the atoms. Most metals' empty p shells aren't projected on, so their neighbours' counts and shares take in part of that weight.", "These states are calculated without spin–orbit coupling, which would split Pt 5d and Se 4p.", "The remaining notes are on the crystal's structure and ground state.", "In our tests on compounds of Rh, Ir, Pd, Pt or Au with oxygen or a halogen, the gap in r²SCAN+rVV10 was typically 30 to 50% narrower than HSE06's, which may itself be too wide."], "values": {"filled_shells": {"K 3p": {"electrons_per_atom": 6.0, "centre_eV": -13.14, "lower_mark_eV": -13.3, "upper_mark_eV": -13.0}, "Pt 5d": {"electrons_per_atom": 8.3, "centre_eV": -1.79, "lower_mark_eV": -5.8, "upper_mark_eV": -0.3}, "Se 4p": {"electrons_per_atom": 2.1, "centre_eV": -5.78, "lower_mark_eV": -7.5, "upper_mark_eV": -2.0}, "O 2p": {"electrons_per_atom": 4.9, "centre_eV": -3.85, "lower_mark_eV": -7.2, "upper_mark_eV": -1.6}}, "shares_within_0.3_eV_of_the_valence_band_top_percent": {"Pt 5d": 58, "O 2p": 37, "Se 4p": 1, "the rest": 4}, "shares_within_0.3_eV_of_the_conduction_band_bottom_percent": {"Pt 5d": 37, "O 2p": 23, "Se 4p": 21, "the rest": 20}, "shares_of_the_highest_filled_state_percent": {"Pt 5d": 56, "O 2p": 40, "Se 4p": 1, "the rest": 3}, "shares_of_the_lowest_empty_state_percent": {"Pt 5d": 33, "O 2p": 22, "Se 4p": 21, "the rest": 24}}, "structure": {"cell": {"a": 11.919, "b": 5.24, "c": 7.503, "beta": 125.6}, "sites": [["K", "4i", 0.194, 0, 0.791], ["Pt", "2a", 0, 0, 0], ["Se", "4i", 0.4244, 0, 0.6581], ["O", "4i", 0.4041, 0, 0.2018], ["O", "8j", 0.1192, 0.2474, 0.2445]], "relaxed_in": "r²SCAN+rVV10", "starting_structure": "a calculated one from the Alexandria database"}, "ground_state": {"method": "r²SCAN+rVV10", "program": "our DFT code", "energy_above_hull_meV_per_atom": 106, "magnetic_order": "none"}, "notes_on_the_results": {"notes": ["The highest energy at which K 3p holds most of the states is −13.00 eV, and the next band begins 0.60 eV above that."]}, "run_times": {"this_property": ["Our DFT code, r²SCAN+rVV10 single point with density of states (11 atoms, 6×6×6 k-mesh, 13×13×13 k-mesh for the density of states): 67 s on 16 vCPUs (Intel Xeon)."]}}